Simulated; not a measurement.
{"formula": "Bi2Mo3O12", "space_group": "P2_1/c", "property": "the electronic and static permittivities, Born charges and optical vibrations at Γ", "method": {"name": "the dielectric response, starting from the crystal as relaxed in r²SCAN0", "program": "our DFT code", "run_in": "r²SCAN0", "by_quantity": ["birefringence: r²SCAN0, of the electrons alone, at long wavelengths; in size", "refractive index: r²SCAN0, of the electrons alone, at long wavelengths"], "in_general": "Perturbation theory gives the electronic permittivity and, except in most magnets, the Born charges. Where it can't take the ground state's functional, another stands in. Harmonic vibrations give the ions' part. Against measurements, r²SCAN's electronic permittivity was typically 5% off (HSE06's 2%), at worst 31% high or 66% low, and the top frequency 3%. Across 120 crystals, r²SCAN's static permittivity was typically 4% off below 20, and 21% above. Our DFT code gives the electrons' response and force constants. A repeat uses VASP. Our own scripts take slopes where runs give only forces or Berry phases, impose symmetry and sum rules, find the modes, and apply Gonze and Lee's formulas.", "caveats": ["Those differ slightly, which adds to the error of any difference between the runs, and can by itself fail a check."]}, "caution": "Some of these results are doubtful; see the notes after them.", "values": {"electronic_permittivity": 4.38, "static_permittivity": null, "refractive_index": 2.094, "birefringence": 0.121, "lowest_optical_vibration_at_Γ_in_cm⁻¹": null, "highest_vibration_at_Γ_without_the_longitudinal_shift_in_cm⁻¹": null, "highest_vibration_at_Γ_with_the_longitudinal_shift_in_cm⁻¹": null}, "structure": {"cell": {"a": 7.671, "b": 11.437, "c": 11.978, "beta": 114.84}, "sites": [["Bi", "4e", 0.0877, 0.1293, 0.4135], ["Bi", "4e", 0.2634, 0.6346, 0.7535], ["Mo", "4e", 0.0391, 0.6124, 0.4188], ["Mo", "4e", 0.2628, 0.1332, 0.8062], ["Mo", "4e", 0.4245, 0.651, 0.1091], ["O", "4e", 0.0434, 0.2094, 0.802], ["O", "4e", 0.0608, 0.056, 0.2401], ["O", "4e", 0.13, 0.2088, 0.0807], ["O", "4e", 0.1279, 0.5507, 0.5793], ["O", "4e", 0.1616, 0.0604, 0.6683], ["O", "4e", 0.2221, 0.6965, 0.1508], ["O", "4e", 0.2284, 0.7007, 0.4355], ["O", "4e", 0.2971, 0.5639, 0.9823], ["O", "4e", 0.3005, 0.0316, 0.9152], ["O", "4e", 0.3722, 0.2062, 0.4246], ["O", "4e", 0.4577, 0.0527, 0.2791], ["O", "4e", 0.4936, 0.1826, 0.8033]], "relaxed_in": "r²SCAN0", "starting_structure": "a calculated one from the Materials Project"}, "notes_on_the_results": {"notes": ["Our DFT code calculated the response to a field by perturbation theory in r²SCAN0, for the relaxed crystal. The field's k-mesh was a little too coarse. So the response is corrected by two thirds of the change that r²SCAN shows from that mesh to a converged one, since HSE06's electronic permittivity changed by about that share in our tests. Uncorrected, its mean is 4.33.", "Electronic permittivity ε∞, with the ions held: 4.20 along b, and from 4.25 to 4.71 in the plane of a and c, with a mean of 4.38. Well below the gap and above the vibrations, the mean gives a refractive index of 2.094, and the birefringence is 0.121.", "Born charges in e, as means over directions, with their range over an element's sites: Bi +5.02 to +5.24, Mo +5.19 to +5.99, O −2.84 to −1.39.", "The run for the vibrations at Γ was stopped at our time limit, so neither they nor the static permittivity are given."], "on_the_method": {"caveats": ["Our DFT code calculated the response to a field by perturbation theory in r²SCAN0, for the relaxed crystal. The field's k-mesh was a little too coarse. So the response is corrected by two thirds of the change that r²SCAN shows from that mesh to a converged one, since HSE06's electronic permittivity changed by about that share in our tests."]}}, "run_times": {"this_calculation": ["Our DFT code, r²SCAN0 DFPT Γ-point phonons with their ground state, unfinished (68 atoms, 6 k-points): 10 h on 32 vCPUs (Intel Xeon).", "Our DFT code, r²SCAN0 single point (68 atoms, 4 k-points): 58 s on 16 vCPUs (AMD EPYC).", "Our DFT code, r²SCAN0 DFPT permittivity and Born charges with their ground state (68 atoms, 4 k-points): 31 min on 32 vCPUs (AMD EPYC).", "Our DFT code, r²SCAN DFPT permittivity and Born charges with their ground state (68 atoms, 4 k-points): 6.6 min on 16 vCPUs (Intel Xeon).", "Our DFT code, r²SCAN DFPT permittivity and Born charges with their ground state (68 atoms, 12 k-points, further k-points of its own for the field's response): 2.4 min on 16 vCPUs (Intel Xeon).", "Together these used 339 vCPU-hours."]}}